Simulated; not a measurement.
{"formula": "La4Y4Sc", "space_group": "I4/mmm", "property": "magnetic moments under pressure", "method": {"name": "r²SCAN, from cells of slightly less and more volume with the shape and atoms relaxed, at 0 K", "program": "dft", "known_error": "In our tests of r²SCAN on three strongly magnetic metals, the net moment's fall with pressure was within 12% of the measured one in two of them, but three times too small in YFe₂, and in 29 crystals whose d ln m/d ln V was 1 or more, another meta-GGA found no magnetic order in half, and typically differed by a factor of two in the rest."}, "notes": ["The remaining notes are on the crystal's structure and ground state.", "r²SCAN can give a metal moments that are too large, or that the real one lacks, and can choose the wrong order."], "structure": {"cell": {"a": 10.979, "c": 5.151}, "sites": [["La", "8i", 0.3322, 0, 0], ["Y", "8h", 0.3394, 0.3394, 0], ["Sc", "2a", 0, 0, 0]], "relaxed_in": "r²SCAN", "starting_structure": "a calculated one from the Alexandria database"}, "values": {"log_moment_slope_with_log_volume": 2.03, "hydrostatic_bulk_modulus_GPa": 31.1}, "ground_state": {"method": "r²SCAN", "program": "dft", "energy_above_hull_meV_per_atom": 62, "magnetic_order": "ferromagnetic"}, "notes_on_the_results": {"notes": ["With 2% less and more volume (steps of 0.02 in ln V), and the shape and atoms relaxed, in the same magnetic order, the pressure changes by +0.64 and −0.61 GPa, which is a bulk modulus of 31.1 GPa. Each 1% of volume changes a by 0.37% and c by 0.27%.", "The integral of the spin density's size, which is 0.51 μB per atom, changes by −4.21% when squeezed and by +3.92% when stretched, so d ln m/d ln V is 2.03. The net moment changes by −0.039 and +0.041 μB per formula unit."]}, "run_times": {"this_property": ["r²SCAN relaxation in a fixed cell, 5 runs (9 atoms, 320 k-points, spin-polarised): from 27 s (2 steps) to 2.0 min (3 steps) on 16 vCPUs, summing to 4.8 min."]}}